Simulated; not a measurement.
{"formula": "C13H15NO", "space_group": "P-1", "property": "refractive index and optical absorption", "method": {"name": "r²SCAN+rVV10 by independent particles, moved to HSE06's gap, without excitons, local fields, phonons or spin–orbit coupling", "program": "dft", "known_error": "In our tests on three crystals of molecules or rare-gas atoms the refractive index was 6 to 9% too high, partly because their relaxed cells are denser than the measured ones."}, "notes": ["Local fields, which are strong in a molecule or a molecular ion, would lower the index most along its bonds, and can halve the birefringence, though they hardly changed a carbonate's.", "The onsets rest on HSE06's gap, which is too narrow in such crystals, and leave out excitons, which lower a real edge and so take back much of that error, or reverse it. In our two tests, that gap lay 0.3 and 0.4 eV above the measured edge of absorption.", "Coordinates of k are in the reciprocal axes of the conventional cell.", "The remaining notes are on the crystal's structure and ground state.", "In a crystal of molecules, the gap in r²SCAN+rVV10 was typically 35 to 45% narrower than by G₀W₀ in our tests."], "values": {"refractive_index_at_long_wavelengths": 1.75, "electronic_permittivity": 3.08, "refractive_index_at_589_nm": 1.8, "refractive_index_at_589_nm_by_polarisation": {"at 26° from c": 1.57, "at 15° from a": 1.82, "at 51° from b": 1.97}, "birefringence_at_long_wavelengths": 0.345, "birefringence_at_589_nm": 0.398, "abbe_number": 24, "onset_of_direct_absorption_at_1_per_μm_eV": 4.6, "onset_above_band_gap_eV": 0.08, "onset_of_direct_absorption_at_10_per_μm_eV": 4.65, "direct_absorption_at_589_nm_per_μm": 0, "efficiency_of_an_ideal_solar_cell_0.5_μm_thick_by_direct_absorption_percent": 0.0}, "structure": {"cell": {"a": 7.894, "b": 8.657, "c": 8.614, "alpha": 69.19, "beta": 76.76, "gamma": 64.59}, "sites": [["C", "2i", 0.0052, 0.2965, 0.4213], ["C", "2i", -0.0018, 0.1927, 0.0421], ["C", "2i", 0.0201, 0.4201, 0.7789], ["C", "2i", 0.0878, 0.6934, 0.1222], ["C", "2i", 0.0908, 0.4134, 0.315], ["C", "2i", 0.1156, 0.1166, 0.5313], ["C", "2i", 0.1901, 0.6451, 0.5794], ["C", "2i", 0.2116, 0.3646, 0.7837], ["C", "2i", 0.2111, 0.1058, 0.0198], ["C", "2i", 0.2883, 0.5528, 0.1182], ["C", "2i", 0.2938, 0.4003, 0.2826], ["C", "2i", 0.2994, 0.4798, 0.681], ["C", "2i", 0.4498, 0.2224, 0.2715], ["H", "2i", 0.0223, 0.052, 0.6132], ["H", "2i", 0.0341, 0.723, 0.8767], ["H", "2i", 0.055, 0.9126, 0.8891], ["H", "2i", 0.0804, 0.7811, 0.1918], ["H", "2i", 0.2134, 0.0285, 0.4576], ["H", "2i", 0.2, 0.1277, 0.6085], ["H", "2i", 0.2597, 0.7331, 0.4975], ["H", "2i", 0.3114, 0.5, 0.0134], ["H", "2i", 0.3191, 0.4356, 0.3833], ["H", "2i", 0.3956, 0.606, 0.1027], ["H", "2i", 0.4251, 0.1747, 0.1804], ["H", "2i", 0.4497, 0.442, 0.6788], ["H", "2i", 0.4154, 0.7613, 0.7676], ["H", "2i", 0.4487, 0.1405, 0.8873], ["H", "2i", 0.4638, 0.1189, 0.3911], ["O", "2i", 0.2988, 0.9606, 0.1173], ["N", "2i", 0.3035, 0.196, 0.8931]], "relaxed_in": "r²SCAN+rVV10", "starting_structure": "a measured one from the Crystallography Open Database"}, "ground_state": {"method": "r²SCAN+rVV10", "program": "dft", "energy_above_hull_meV_per_atom": 104, "magnetic_order": "none"}, "notes_on_the_results": {"notes": ["Every transition is moved up by 0.79 eV, which makes the least direct gap 4.58 eV, as in HSE06. The band gap in HSE06 is 4.52 eV, and without phonons nothing is absorbed between the two.", "The transition across r²SCAN+rVV10's least direct gap, at the zone-boundary point k = (0.5, 0.5, 0), is forbidden or nearly so: its Kane energy 2|p|²/m is under 0.01 eV. The first transition at that point whose mean Kane energy is 1 eV or more lies 0.10 eV higher. But absorption is strong just above that gap, so the transition across the least direct gap doesn't describe the edge.", "Some polarisation reaches 1 per μm at 4.58 eV, and at 5.43 eV all of them do, a spread of 0.85 eV. The first polarisation lies at 54° from c and the last at 28° from c, 82° apart.", "Up to 12 eV, the mean ε₂, smoothed by 0.1 eV, has peaks of 3.9 at 4.8 eV, 2.9 at 5.6 eV, 1.1 at 6.7 eV and 1.1 at 8.4 eV.", "The remaining notes are on the crystal's structure and ground state.", "Its volume ends 8% smaller than in the measured structure from which it began. The calculation leaves out thermal and zero-point expansion."]}, "run_times": {"this_property": ["HSE06 single point with band energies (60 atoms, 12 k-points, bands at 7 k-points): 50 s on 16 vCPUs (Intel Xeon).", "r²SCAN+rVV10 single point with independent-particle optics (60 atoms, 48 k-points, 209 bands, k·p interpolation between the k-points): 59 s on 16 vCPUs (Intel Xeon).", "r²SCAN+rVV10 single point with independent-particle optics (60 atoms, 48 k-points, 1 k-point for the optics, 86 empty bands): 39 s on 16 vCPUs (Intel Xeon).", "Together these used 39 vCPU-minutes."]}}